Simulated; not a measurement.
{"formula": "C7H4OCl2", "space_group": "P2_1", "property": "band gap under pressure", "method": {"name": "r²SCAN+rVV10, from cells of slightly less and more volume with the shape and atoms relaxed, at 0 K", "program": "dft", "known_error": "In our tests of r²SCAN on nine mostly stiff crystals without moments, the gap's dE/d ln V was on average 1.0 eV from the measured one and its dE/dP 7 meV per GPa, though a soft crystal's error per GPa can be many times that."}, "notes": ["Its molecules, chains or layers are only weakly bound to one another, so the modulus, and any slope per GPa, is rough.", "The remaining notes are on the crystal's structure and ground state.", "In a crystal of molecules, the gap in r²SCAN+rVV10 was typically 35 to 45% narrower than by G₀W₀ in our tests."], "structure": {"cell": {"a": 3.729, "b": 14.838, "c": 6.103, "beta": 92.79}, "sites": [["C", "2a", 0.0373, 0, 0.3896], ["C", "2a", 0.1154, 0.8383, 0.2999], ["C", "2a", 0.1552, 0.9289, 0.2431], ["C", "2a", 0.2208, 0.7715, 0.1587], ["C", "2a", 0.3012, 0.9523, 0.0448], ["C", "2a", 0.363, 0.7958, 0.9583], ["C", "2a", 0.4032, 0.8858, 0.9015], ["H", "2a", 0.0001, 0.8207, 0.4538], ["H", "2a", 0.0946, 0.0697, 0.336], ["H", "2a", 0.3318, 0.0228, 1.0012], ["H", "2a", 0.5193, 0.903, 0.7479], ["O", "2a", 0.1175, 0.4865, 0.4425], ["Cl", "2a", 0.1752, 0.66, 0.2313], ["Cl", "2a", 0.4925, 0.7145, 0.7767]], "relaxed_in": "r²SCAN+rVV10", "starting_structure": "a measured one from the Crystallography Open Database"}, "values": {"gap_slope_with_pressure_meV_per_GPa": -188, "gap_slope_with_log_volume_eV": 2.22, "least_direct_gap_slope_with_log_volume_eV": 1.95, "hydrostatic_bulk_modulus_GPa": 11.8}, "ground_state": {"method": "r²SCAN+rVV10", "program": "dft", "energy_above_hull_meV_per_atom": 280, "band_gap_eV": 2.79, "magnetic_order": "none"}, "notes_on_the_results": {"notes": ["With 2% less and more volume (steps of 0.02 in ln V), and the shape and atoms relaxed, the pressure changes by +0.26 and −0.21 GPa, which is a bulk modulus of 11.8 GPa. Each 1% of volume changes a by 0.48%, b by 0.09% and c by 0.43%, and the angles too.", "The r²SCAN+rVV10 gap changes by −45 meV when squeezed and by +44 meV when stretched, so dE/d ln V is 2.22 eV and dE/dP is −188.1 meV per GPa.", "The least direct gap changes by −39 meV when squeezed and by +39 meV when stretched, so its dE/d ln V is 1.95 eV and its dE/dP is −165.3 meV per GPa."]}, "run_times": {"this_property": ["r²SCAN+rVV10 relaxation in a fixed cell, 9 runs (28 atoms, 120 k-points): from 12 s (1 step) to 89 s (10 steps) on 16 vCPUs, summing to 6.5 min.", "r²SCAN+rVV10 single point with band energies, 3 runs (28 atoms): from 11 s to 21 s (both of those: 30 k-points, bands at 41 k-points) on 16 vCPUs, summing to 44 s.", "Together these used 1.9 vCPU-hours."]}}